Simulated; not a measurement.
{"material": "Immm Ti₃B₄(001) on Pm-3n V₃Sb(100)", "family": "joints between two conductors", "design": {"substrate": "V3Sb", "film": "Ti3B4", "fit": 1}, "method": "One abrupt interface between two stoichiometric slabs in vacuum, at 0 K, with the film strained to the substrate. Each crystal was relaxed beforehand in r²SCAN+rVV10 in VASP. The learned potential PET-MAD ranked its faces and endings, and with D3 chose the arrangement, and but for a ferromagnet set the film's thinning and inner displacements and each slab's far face, which DFT holds as they are. r²SCAN+rVV10 in our DFT code (PAW, 480 eV, dipole correction) relaxed up to 6 Å on each side of the interface, and the same atoms of each slab alone, for up to three pairs of endings. The values are those of the pair with the highest work of separation less what its two cuts cost in the potential.", "check_against_measurements": {"summary": "The works were compared with published values for 30 pairs. The 6 pairs of solid elements, whose values rest on estimated surface energies, were 0.27 J/m² off (root mean square), but the 24 of a metal on a carbide, nitride or boride, mostly measured as liquid drops and then raised by 28% (the median by which the solid metals' calculated surface energies exceed their liquids' measured surface tensions), were 1.3 J/m² too high on average, and their differences hardly beat predicting none (1.15 against 1.26 J/m²). The work functions of 41 faces, nearly all of elements, were 0.31 eV off, and 0.11 eV too low on average. Works between other compounds, and the distance, are unchecked. About a fifth of the library was added after this comparison: most of its magnets, ordered alloys and semimetals, every crystal of over 24 atoms, and those with Pr, Nd or a noble gas.", "properties": {"work of separation": {"bar": "missed, with an error in a change of 1.18 J/m², against a bar of 0.45 and 1.44 for predicting no change", "least_change_taken_as_resolved": "1.45 J/m²"}, "contact potential": {"bar": "missed, with an error in a change of 0.41 eV, against a bar of 0.30 and 0.82 for predicting no change", "least_change_taken_as_resolved": "0.45 eV"}}}, "known_limit": "Where a line on other endings gives only their values, their warnings weren't printed. Such an ending may have a field, charge in its bands, next to no gap or rearranged atoms, as about half of those in a test of junctions did.", "warnings": ["Nothing tests whether the two crystals would react, or whether this interface could be grown. Other faces, endings or oxygen contents can give very different values."], "substrate": {"formula": "V3Sb", "space_group": "Pm-3n", "lattice_lengths_A": [4.899, 4.899, 4.899], "face": "(100)", "cells_in_the_ending": 1, "outer_planes_before_relaxing": "V, V₂Sb at 1.2 Å, V at 2.4 Å", "bare_work_function_eV": 3.52}, "film": {"formula": "Ti3B4", "space_group": "Immm", "lattice_lengths_A": [3.033, 3.254, 13.715], "face": "(001)", "cells_in_the_ending": 1, "outer_planes_before_relaxing": "Ti, B at 0.7 Å, B at 1.7 Å, Ti at 2.5 Å", "bare_work_function_eV": 4.0}, "fit": "5 cells of Ti₃B₄(001) on 2 of V₃Sb(100), with [120] along [011], in 48.0 Å² and 110 atoms; the film is strained by +2.1% and −4.8% in the plane and +1.4% along its normal", "values": {"work_of_separation_J_per_m2": 3.7, "shortest_distance_across_A": 2.34, "contact_potential_eV": 0.48}, "standard_errors": {}, "definitions": {"work_of_separation_J_per_m2": "The energy to part the interface into two relaxed slabs, with the film still strained.", "shortest_distance_across_A": "The shortest distance between an atom of the substrate and one of the film.", "contact_potential_eV": "The film's work function less the substrate's, on the bare faces that join."}, "search": ["the learned potential PET-MAD, with D3's dispersion, relaxed 32 placings of 2 pairs of endings, and has a work of separation of 4.55 J/m² for this one", "V₃Sb ends, before relaxing and in one cell of its face, in V, V₂Sb at 1.2 Å, V at 2.4 Å", "Ti₃B₄ ends, before relaxing and in one cell of its face, in Ti, B at 0.7 Å, B at 1.7 Å, Ti at 2.5 Å"], "other_endings": ["in the same DFT with V₃Sb ending in V₂Sb, V at 1.2 Å, V₂Sb at 2.4 Å, which ranks 0.90 J/m² behind: contact potential −0.07 eV and work of separation 2.86 J/m²"], "bonding": "shortest distance across 2.34 Å (B–V, the film's atom first); contacts within 1.17 times their covalent radii and 0.7 Å of both atoms' shortest: B–V 6.3 per nm² at 2.34–2.68 Å, Ti–V 33.3 per nm² at 2.57–3.17 Å, Ti–Sb 10.4 per nm² at 2.79–3.13 Å", "structure": {"cell_A": [[4.899, 4.899, 0.0], [-4.899, 4.899, 0.0], [0.0, 0.0, 38.4]], "symbols": "V V Sb V V V Sb V V V Sb V V V Sb V V V Sb V V V Sb V V V Sb V V V Sb V V V Sb V V V Sb V Ti B B Ti B B Ti Ti B B Ti B B Ti Ti B B Ti B B Ti Ti B B Ti B B Ti Ti B B Ti B B Ti Ti B B Ti B B Ti Ti B B Ti B B Ti Ti B B Ti B B Ti Ti B B Ti B B Ti Ti B B Ti B B Ti", "substrate_atoms": 40, "positions_from_the_learned_potential_A": [[-3.72, 4.89, 7.29], [-1.19, 4.89, 7.29], [-2.46, 7.34, 6.89], [-0.0, 2.45, 8.24], [-2.45, 6.13, 9.48], [2.45, 3.66, 9.48], [4.9, 4.9, 9.62], [-0.0, 2.45, 10.75], [-3.67, 4.9, 11.98], [-1.22, 4.9, 11.98], [2.45, 2.45, 11.98], [0.0, 2.42, 13.22], [-2.46, 6.16, 14.51], [2.46, 3.63, 14.51], [4.9, 4.9, 14.47], [0.07, 2.45, 15.64], [-3.78, 4.82, 17.06], [-1.3, 4.95, 16.6], [-2.45, 7.34, 17.28], [-0.26, 3.35, 17.93], [1.18, 4.89, 7.29], [3.71, 4.89, 7.29], [2.44, 7.34, 6.89], [-0.0, 7.35, 8.24], [2.45, 6.13, 9.48], [-2.45, 3.66, 9.48], [-0.0, 4.9, 9.62], [-0.0, 7.35, 10.75], [1.22, 4.9, 11.98], [3.67, 4.9, 11.98], [-2.45, 2.45, 11.98], [0.0, 7.38, 13.22], [2.46, 6.1, 14.37], [-2.47, 3.7, 14.37], [-0.0, 4.9, 14.31], [-0.06, 7.34, 15.64], [1.29, 4.83, 16.61], [3.78, 4.96, 17.07], [2.45, 7.34, 16.72], [0.26, 6.43, 17.93], [-0.49, 3.42, 31.51], [2.45, 7.34, 30.77], [-2.94, 5.87, 29.85], [-1.96, 3.91, 28.97], [-2.94, 5.87, 28.08], [-1.47, 5.38, 27.16], [-3.43, 4.4, 26.39], [2.45, 7.33, 24.63], [-0.49, 3.42, 23.86], [-1.96, 3.91, 22.94], [0.0, 4.89, 22.05], [-1.96, 3.91, 21.16], [-3.43, 4.39, 20.31], [-1.53, 5.38, 19.45], [3.43, 5.38, 31.51], [1.47, 4.4, 30.77], [0.98, 7.83, 29.85], [1.96, 5.87, 28.97], [0.98, 7.83, 28.08], [2.45, 7.34, 27.16], [0.49, 6.36, 26.39], [1.47, 4.4, 24.63], [3.43, 5.38, 23.86], [1.96, 5.87, 22.94], [-0.98, 1.95, 22.05], [1.96, 5.87, 21.16], [0.48, 6.36, 20.25], [2.45, 7.34, 19.46], [-2.45, 7.34, 31.51], [0.49, 1.46, 30.77], [-0.0, 4.89, 29.85], [0.98, 2.93, 28.97], [0.0, 4.89, 28.08], [1.47, 4.4, 27.16], [-0.49, 3.42, 26.39], [0.49, 1.46, 24.63], [-2.45, 7.34, 23.86], [0.98, 2.93, 22.94], [2.94, 3.91, 22.07], [0.98, 2.93, 21.17], [-0.48, 3.42, 20.25], [1.53, 4.39, 19.45], [-3.43, 4.4, 31.51], [-0.49, 8.32, 30.77], [-0.98, 1.95, 29.85], [0.0, 9.78, 28.97], [-0.98, 1.95, 28.08], [0.49, 1.46, 27.16], [3.43, 5.38, 26.39], [-0.49, 8.31, 24.63], [-3.43, 4.4, 23.86], [0.0, 9.79, 22.95], [-2.94, 5.86, 22.07], [0.0, 9.79, 21.16], [3.44, 5.38, 20.31], [0.51, 1.44, 19.44], [0.49, 6.36, 31.51], [-1.47, 5.38, 30.77], [2.94, 3.91, 29.85], [-0.98, 6.85, 28.97], [2.94, 3.91, 28.08], [-0.49, 8.32, 27.16], [-2.45, 7.33, 26.39], [-1.47, 5.38, 24.63], [0.49, 6.36, 23.86], [-0.98, 6.84, 22.94], [0.98, 7.82, 22.05], [-0.98, 6.85, 21.17], [-2.45, 7.34, 20.36], [-0.51, 8.34, 19.44]], "relaxed_positions_A": [[-3.72, 4.89, 7.29], [-1.19, 4.89, 7.29], [-2.46, 7.34, 6.89], [-0.0, 2.45, 8.24], [-2.45, 6.13, 9.48], [2.45, 3.66, 9.48], [4.9, 4.9, 9.62], [-0.0, 2.45, 10.75], [-3.67, 4.9, 11.98], [-1.22, 4.9, 11.98], [2.45, 2.45, 11.98], [-0.0, 2.42, 13.22], [-2.45, 6.16, 14.51], [2.43, 3.65, 14.47], [4.88, 4.9, 14.56], [0.12, 2.49, 15.66], [-3.75, 4.85, 17.11], [-1.27, 4.95, 16.64], [-2.35, 7.37, 17.3], [-0.16, 3.33, 17.96], [1.18, 4.89, 7.29], [3.71, 4.89, 7.29], [2.44, 7.34, 6.89], [-0.0, 7.35, 8.24], [2.45, 6.13, 9.48], [-2.45, 3.66, 9.48], [-0.0, 4.9, 9.62], [-0.0, 7.35, 10.75], [1.22, 4.9, 11.98], [3.67, 4.9, 11.98], [-2.45, 2.45, 11.98], [0.0, 7.38, 13.23], [2.43, 6.09, 14.35], [-2.45, 3.72, 14.36], [-0.01, 4.9, 14.32], [0.01, 7.29, 15.65], [1.38, 4.82, 16.57], [3.72, 5.16, 17.59], [2.5, 7.39, 16.72], [0.39, 6.36, 17.95], [-0.36, 3.38, 31.54], [2.58, 7.3, 30.8], [-2.81, 5.83, 29.89], [-1.83, 3.87, 29.01], [-2.81, 5.83, 28.11], [-1.34, 5.34, 27.2], [-3.3, 4.36, 26.43], [2.58, 7.3, 24.67], [-0.36, 3.38, 23.9], [-1.83, 3.87, 22.98], [0.13, 4.84, 22.07], [-1.83, 3.87, 21.2], [-3.3, 4.37, 20.36], [-1.41, 5.35, 19.49], [3.55, 5.34, 31.54], [1.6, 4.36, 30.8], [1.11, 7.79, 29.89], [2.09, 5.83, 29.01], [1.11, 7.79, 28.11], [2.58, 7.3, 27.2], [0.62, 6.32, 26.43], [1.6, 4.36, 24.67], [3.56, 5.34, 23.89], [2.09, 5.83, 22.97], [-0.85, 1.91, 22.07], [2.09, 5.83, 21.18], [0.62, 6.32, 20.29], [2.57, 7.32, 19.5], [-2.32, 7.3, 31.54], [0.62, 1.42, 30.8], [0.13, 4.85, 29.89], [1.11, 2.89, 29.01], [0.13, 4.85, 28.11], [1.6, 4.36, 27.2], [-0.36, 3.38, 26.43], [0.62, 1.42, 24.67], [-2.32, 7.3, 23.9], [1.1, 2.89, 22.98], [3.07, 3.87, 22.09], [1.11, 2.89, 21.22], [-0.36, 3.38, 20.29], [1.64, 4.34, 19.48], [-3.3, 4.36, 31.54], [-0.36, 8.28, 30.8], [-0.85, 1.91, 29.89], [0.13, 9.75, 29.01], [-0.85, 1.91, 28.11], [0.62, 1.42, 27.2], [3.56, 5.34, 26.43], [-0.36, 8.28, 24.67], [-3.3, 4.36, 23.9], [0.12, 9.75, 22.98], [-2.81, 5.83, 22.11], [0.12, 9.75, 21.19], [3.56, 5.34, 20.26], [0.65, 1.41, 19.49], [0.62, 6.32, 31.54], [-1.34, 5.34, 30.8], [3.06, 3.87, 29.89], [-0.85, 6.81, 29.01], [3.07, 3.87, 28.11], [-0.36, 8.28, 27.2], [-2.32, 7.3, 26.43], [-1.34, 5.34, 24.67], [0.62, 6.31, 23.89], [-0.85, 6.8, 22.98], [1.11, 7.79, 22.09], [-0.85, 6.81, 21.21], [-2.32, 7.29, 20.4], [-0.36, 8.28, 19.49]], "largest_force_eV_per_A": 0.062}, "run_times": ["structure search with the learned potential PET-MAD and D3 (110 atoms): 172 s on 16 vCPUs (AMD EPYC).", "r²SCAN+rVV10 relaxation of a slab in our DFT code, 4 runs (40 to 110 atoms): 67 to 329 s each on 16 vCPUs (AMD EPYC).", "r²SCAN+rVV10 single point of a slab in our DFT code, 4 runs (40 to 110 atoms): 66 to 938 s each on 16 vCPUs (AMD EPYC, Intel Xeon).", "r²SCAN+rVV10 relaxation of a slab in our DFT code (70 atoms): 78 s on 16 vCPUs (Intel Xeon).", "r²SCAN+rVV10 single point of a slab in our DFT code (70 atoms): 125 s on 16 vCPUs (AMD EPYC)."]}